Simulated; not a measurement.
{"formula": "Ca2CeHfN4", "space_group": "P2/m", "property": "refractive index and optical absorption", "method": {"name": "r²SCAN by independent particles, moved to HSE06's gap, without excitons, local fields, phonons or spin–orbit coupling", "program": "dft", "known_error": "In our tests on 54 crystals with direct gaps over 1.2 eV, it missed the refractive index measured below the gap by 3% on average, while Abbe numbers were about a quarter too high, and absorption near the edge was often only half the measured."}, "notes": ["r²SCAN misplaces the f levels of Ce, so the transitions from or to them are unreliable.", "The onsets share the error of HSE06's gap. In our three tests on gaps that end in an empty f level, HSE06 without spin–orbit coupling lay 0 to 1.1 eV above the measured optical gap.", "Coordinates of k are in the reciprocal axes of the conventional cell.", "The remaining notes are on the crystal's structure and ground state.", "The gap in r²SCAN is typically 20 to 30% too narrow, by our tests."], "caution": "Some of these results are doubtful; see the notes after them.", "values": {"refractive_index_at_long_wavelengths": 2.76, "electronic_permittivity": 7.63, "refractive_index_at_589_nm": 3.24, "refractive_index_at_589_nm_by_polarisation": {"perpendicular to the ab plane": 2.99, "along b": 3.28, "along a": 3.44}, "birefringence_at_long_wavelengths": 0.277, "birefringence_at_589_nm": 0.453, "abbe_number": null, "onset_of_direct_absorption_at_1_per_μm_eV": 1.89, "onset_above_band_gap_eV": 0.12, "onset_of_direct_absorption_at_10_per_μm_eV": 2.4, "direct_absorption_at_589_nm_per_μm": 2.6, "efficiency_of_an_ideal_solar_cell_0.5_μm_thick_by_direct_absorption_percent": 23.0}, "structure": {"cell": {"a": 5.942, "b": 3.415, "c": 5.965, "beta": 109.24}, "sites": [["Ca", "1a", 0, 0, 0], ["Ca", "1e", 0.5, 0.5, 0], ["Ce", "1f", 0, 0.5, 0.5], ["Hf", "1g", 0.5, 0, 0.5], ["N", "2m", 0.2568, 0, 0.7171], ["N", "2n", 0.2724, 0.5, 0.2834]], "relaxed_in": "r²SCAN", "starting_structure": "a calculated one from the Alexandria database"}, "ground_state": {"method": "r²SCAN", "program": "dft", "energy_above_hull_meV_per_atom": 33, "magnetic_order": "none"}, "notes_on_the_results": {"notes": ["Every transition is moved up by 0.63 eV, which makes the least direct gap 1.82 eV, as in HSE06. The band gap in HSE06 is 1.77 eV, and without phonons nothing is absorbed between the two.", "The transition across r²SCAN's least direct gap, at the zone-boundary point k = (0.5, 0.5, −0.5), is weak: its Kane energy 2|p|²/m is 0.54 eV, as a mean over polarisations. The first transition at that point whose mean Kane energy is 1 eV or more lies 1.06 eV higher.", "Some polarisation reaches 1 per μm at 1.84 eV, and at 2.16 eV all of them do, a spread of 0.33 eV. The first polarisation lies at 4° from a and the last nearly perpendicular to the ab plane, 87° apart.", "Up to 9 eV, the mean ε₂, smoothed by 0.1 eV, has a peak of 7.2 at 3.5 eV.", "Light of 589 nm lies above the direct gap, so the index there is the real part of a complex one, which we haven't tested and which can change fast with the wavelength. The mean index rises by 0.2609 from 656 to 486 nm, for an Abbe number of 8.6, which doesn't count, since the crystal absorbs at or near those wavelengths.", "Sunlight (AM1.5G) offers 20.6 mA/cm² above the band gap of 1.77 eV, of which a film 500 nm thick on a mirror, with no reflection at its front, absorbs 17.1 by direct transitions. With only the radiative loss of a perfect absorber with that gap, a film's efficiency would be 23.0%."]}, "run_times": {"this_property": ["HSE06 single point with band energies (8 atoms, 128 k-points, bands at 1 k-point): 2.1 min on 16 vCPUs (Intel Xeon).", "r²SCAN single point with independent-particle optics (8 atoms, 128 k-points, 91 bands, k·p interpolation between the k-points): 65 s on 4 vCPUs (Intel Xeon).", "r²SCAN single point with independent-particle optics (8 atoms, 128 k-points, 1 k-point for the optics, 39 empty bands): 28 s on 4 vCPUs (Intel Xeon).", "Together these used 40 vCPU-minutes."]}}